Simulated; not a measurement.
{"formula": "V2FePt9", "space_group": "P4/mmm", "property": "altermagnetism and spin splitting", "method": {"name": "r²SCAN", "program": "dft", "known_error": "Its classing of a given order agreed with a second analysis for all 137 antiferromagnets in our tests, so it is as sure as the calculated order and structure."}, "notes": ["These values belong to the calculated collinear order, which may well not be the real one, and another order would have others.", "In the calculated order, spins are parallel out to 3.88 Å, and opposed in all of the V–V pairs at 4.00 Å and in none of the Fe–V pairs at 5.48 Å. The real crystal's pattern can be another.", "The values leave out spin–orbit coupling.", "The remaining notes are on the crystal's structure and ground state.", "r²SCAN can give a metal moments that are too large, or that the real one lacks, and can choose the wrong order."], "caution": "The crystal's structure or ground state is in some doubt; see the notes after the results.", "values": {"is_altermagnet": false, "largest_spin_moment_within_a_sphere_μB": 3.61}, "structure": {"cell": {"a": 3.885, "c": 11.734}, "sites": [["V", "2g", 0, 0, 0.3297], ["Fe", "1a", 0, 0, 0], ["Pt", "1c", 0.5, 0.5, 0], ["Pt", "2e", 0, 0.5, 0.5], ["Pt", "2h", 0.5, 0.5, 0.3341], ["Pt", "4i", 0, 0.5, 0.1678]], "relaxed_in": "r²SCAN", "starting_structure": "a calculated one from the Alexandria database"}, "ground_state": {"method": "r²SCAN", "program": "dft", "energy_above_hull_meV_per_atom": 0, "magnetic_order": "antiferromagnetic", "kind_of_order_is_decided_in_this_method": false}, "notes_on_the_results": {"notes": ["It isn't an altermagnet, since a translation takes one spin's atoms to the other's, which makes the two spins' bands the same at every k-point. None of the orders that were searched is one.", "The remaining notes are on the crystal's structure and ground state.", "The magnetic order is undecided, since the lowest states are too close to rank with confidence."]}}